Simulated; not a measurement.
{"formula": "C6H4Br2S3", "space_group": "P2_1/c", "property": "refractive index and optical absorption", "method": {"name": "r²SCAN+rVV10 by independent particles, moved to HSE06's gap, without excitons, local fields, phonons or spin–orbit coupling", "program": "dft", "known_error": "In our tests on three crystals of molecules or rare-gas atoms the refractive index was 6 to 9% too high, partly because their relaxed cells are denser than the measured ones."}, "notes": ["Local fields, which are strong in a molecule or a molecular ion, would lower the index most along its bonds, and can halve the birefringence.", "The onsets rest on HSE06's gap, which is too narrow in such crystals, and leave out excitons, which lower a real edge and so take back much of that error, or reverse it. In our two tests, that gap lay 0.3 and 0.4 eV above the measured edge of absorption.", "Coordinates of k are in the reciprocal axes of the conventional cell.", "The remaining notes are on the crystal's structure and ground state.", "In a crystal of molecules, the gap in r²SCAN+rVV10 was typically 35 to 45% narrower than by G₀W₀ in our tests."], "values": {"refractive_index_at_long_wavelengths": 1.96, "electronic_permittivity": 3.84, "refractive_index_at_589_nm": 2.03, "refractive_index_at_589_nm_by_polarisation": {"at 11° from a": 1.94, "along b": 1.95, "at 23° from c": 2.17}, "birefringence_at_long_wavelengths": 0.195, "birefringence_at_589_nm": 0.225, "abbe_number": 19, "onset_of_direct_absorption_at_1_per_μm_eV": 3.87, "onset_above_band_gap_eV": 0.06, "onset_of_direct_absorption_at_10_per_μm_eV": 3.93, "direct_absorption_at_589_nm_per_μm": 0, "efficiency_of_an_ideal_solar_cell_0.5_μm_thick_by_direct_absorption_percent": 0.1}, "structure": {"cell": {"a": 13.021, "b": 5.078, "c": 16.497, "beta": 123.68}, "sites": [["C", "4e", 0.0186, 0.2493, 0.1378], ["C", "4e", 0.0991, 0.2431, 0.0982], ["C", "4e", 0.2174, 0.0635, 0.31], ["C", "4e", 0.256, 0.5766, 0.7557], ["C", "4e", 0.2856, 0.5104, 0.9063], ["C", "4e", 0.35, 0.7496, 0.8139], ["H", "4e", 0.0362, 0.5698, 0.3797], ["H", "4e", 0.0444, 0.5829, 0.8929], ["H", "4e", 0.0412, 0.2635, 0.5185], ["H", "4e", 0.1572, 0.0819, 0.6203], ["S", "4e", 0.1052, 0.1904, 0.7675], ["S", "4e", 0.194, 0.5496, 0.6309], ["S", "4e", 0.393, 0.7515, 0.4326], ["Br", "4e", 0.2808, 0.1488, 0.5065], ["Br", "4e", 0.4253, 0.5153, 0.2749]], "relaxed_in": "r²SCAN+rVV10", "starting_structure": "a measured one from the Crystallography Open Database"}, "ground_state": {"method": "r²SCAN+rVV10", "program": "dft", "energy_above_hull_meV_per_atom": 226, "magnetic_order": "none"}, "notes_on_the_results": {"notes": ["Every transition is moved up by 0.75 eV, which makes the least direct gap 3.87 eV, as in HSE06. The band gap in HSE06 is 3.82 eV, and without phonons nothing is absorbed between the two.", "The transition across r²SCAN+rVV10's least direct gap, at a point near k = (0.02, 0.01, 0.26), is weak: its Kane energy 2|p|²/m is 0.39 eV, as a mean over polarisations. That is summed over the 2 transitions within about 0.03 eV of the lowest. The first transition at that point whose mean Kane energy is 1 eV or more lies 0.56 eV higher. But absorption is strong just above that gap, so the transition across the least direct gap doesn't describe the edge.", "The polarisations' onsets lie close together: their spread, from where one reaches 1 per μm to where all do, is 0.05 eV.", "Up to 11 eV, the mean ε₂, smoothed by 0.1 eV, has peaks of 3.4 at 4.4 eV, 2.5 at 5.9 eV and 5.5 at 9.6 eV."]}, "run_times": {"this_property": ["HSE06 single point with band energies (60 atoms, 8 k-points, bands at 10 k-points): 52 s on 32 vCPUs (Intel Xeon).", "r²SCAN+rVV10 single point with independent-particle optics (60 atoms, 24 k-points, 12-point k-mesh for the optics, 308 bands, k·p interpolation between the k-points): 78 s on 16 vCPUs (Intel Xeon).", "r²SCAN+rVV10 single point with independent-particle optics (60 atoms, 24 k-points, 1 k-point for the optics, 96 empty bands): 68 s on 16 vCPUs (Intel Xeon).", "Together these used 67 vCPU-minutes."]}}